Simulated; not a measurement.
{"formula": "Ag5Sc2F12", "space_group": "C2/m", "property": "magnetic ordering temperature, exchange couplings and magnons", "method": {"name": "r²SCAN fit to collinear orders' energies, with a classical Monte Carlo", "program": "The DFT code and UppASD 6.0.2", "known_error": "Our tests had too few crystals with such spins to give its error."}, "notes": ["These values belong to the calculated collinear order, which may well not be the real one, and another order would have others.", "The couplings are from the energies of collinear orders, with the relaxed crystal held. 10 runs were made, in cells of up to 38 atoms. The k-meshes have 36 to 48 points.", "The model leaves out anisotropy, which can hold a collinear order against a small gain.", "The Curie–Weiss temperature is much rougher than an ordering temperature, and can have the wrong sign where couplings compete.", "A coupling's neighbours are the number of such pairs that an atom of its first site has, on average.", "With the same couplings, quantum spins S would have mean-field and Curie–Weiss temperatures (S + 1)/S times as large as these classical ones.", "An element's sites are numbered as they come in the structure.", "The remaining notes are on the crystal's structure and ground state.", "r²SCAN can choose the wrong magnetic order, or give one to a crystal that really has none."], "caution": "Some of these results are doubtful; see the notes after them.", "structure": {"cell": {"a": 12.115, "b": 7.464, "c": 6.609, "beta": 119.98}, "sites": [["Ag", "2a", 0, 0, 0], ["Ag", "4i", 0.2674, 0, 0.5384], ["Ag", "4i", 0.3006, 0, 0.983], ["Sc", "4h", 0, 0.2507, 0.5], ["F", "4i", 0.1001, 0, 0.6685], ["F", "4i", 0.4933, 0, 0.6769], ["F", "8j", 0.0664, 0.188, 0.2689], ["F", "8j", 0.1881, 0.3076, 0.716]], "relaxed_in": "r²SCAN", "starting_structure": "a calculated one from the Alexandria database"}, "values": {"neel_temperature_K": null, "mean_field_temperature_K": null, "curie_weiss_temperature_K": -8.4, "model_keeps_the_order": false, "magnon_bandwidth_meV": null, "mean_spins_with_what_they_induce_μB": {"Ag1": 1.0}, "chief_couplings": [{"pair": "Ag1–Ag1", "distance_Å": 6.61, "neighbours": 2, "spins": "opposed", "J_meV": -1.09}, {"pair": "Ag1–Ag1", "distance_Å": 7.11, "neighbours": 4, "spins": "parallel", "J_meV": 0.0}, {"pair": "Ag1–Ag1", "distance_Å": 7.37, "neighbours": 4, "spins": "opposed", "J_meV": 0.0}, {"pair": "Ag1–Ag1", "distance_Å": 7.46, "neighbours": 2, "spins": "parallel", "J_meV": -0.01}]}, "ground_state": {"method": "r²SCAN", "program": "dft", "energy_above_hull_meV_per_atom": 58, "magnetic_order": "antiferromagnetic"}, "notes_on_the_results": {"notes": ["They are fitted to E = −Σ J e·e over pairs of unit vectors, so a positive J favours parallel spins. There are 4 couplings, out to 7.5 Å, which take in those of longer bonds. The fit misses the energies by 0.00 meV per spin, where those energies span 2.2 meV per spin. Divalent silver is like divalent copper, for which KCuF₃ came out over four times too warm, and it has hardly been tested here.", "All of one atom's couplings add up to: Ag1 +2.16 meV. In such a sum each counts as positive where it favours this order. In the model, parallel spins lie 2.2 meV per spin above this order, with the structure held.", "Cooled in UppASD, the model ends in a spiral or canted state, 0.02 meV per spin below this order. That gain is 2.0% of the cooled state's energy. In that state the Ag1–Ag1 pairs at 7.37 Å that are opposed in this order have a mean cosine of +0.02, and the Ag1–Ag1 pairs at 7.46 Å that are parallel in this order have a mean cosine of −1.00.", "In a classical Monte Carlo (UppASD) the cooled state orders at 0.82 K, against 8.5 K in mean field. Since that state isn't the collinear order that was calculated, neither of its temperatures is given as a value. Its couplings of over a twentieth of the strongest join the spins only into chains. The Monte Carlo's figure then rests on what little holds the order together, and on the shape of the sample that was simulated, so it isn't given as a value. Whether and where the real crystal orders would also depend on quantum fluctuations and on the anisotropy, which is left out.", "The remaining notes are on the crystal's structure and ground state.", "Without a U, the gap in r²SCAN of a compound with moments on an open d shell can be several times too narrow."]}, "run_times": {"this_property": ["r²SCAN single point, 10 runs (38 atoms, spin-polarised): from 19 s (36 k-points) to 28 s (40 k-points) on 16 vCPUs (AMD EPYC), summing to 3.8 min.", "UppASD, classical Heisenberg Monte Carlo temperature scan with the model's ground state (2 spins and 12 couplings per cell, supercells of some thousands of spins): 34 s on 16 vCPUs (AMD EPYC).", "Together these used 70 vCPU-minutes."]}}